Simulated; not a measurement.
{"formula": "Sc2NiRhAl4", "space_group": "Amm2", "property": "Bader charges", "method": {"name": "r²SCAN, with Bader's analysis of the density", "program": "our DFT code", "known_error": "In our tests on over 100 crystals, our DFT code's and VASP's mean charges of an element differed by 0.01 e in the median, and by about 0.3 e at most, in perchlorates, where our DFT code's match a calculation with all the electrons."}, "notes": ["Sites are numbered by element in the order of the structure's list, and are given only where an element's atoms differ by 0.05 e or more.", "A Bader charge is not an oxidation state: in a salt it's usually smaller, and in an alloy it also counts how the atoms share the space.", "Our own script averages the atoms' charges, and gives any maximum of the density on a bond between two like atoms of a non-metal or metalloid to those atoms.", "Electrons between the atoms, as in an electride, count as an atom's unless the density has a maximum there."], "values": {"mean_charges_e": {"Sc": 1.55, "Ni": -3.2, "Rh": -3.81, "Al": 0.98}, "charges_of_unlike_sites_e": {"Al1": 0.94, "Al2": 1.01}, "mean_basin_volumes_Å3": {"Sc": 11.6, "Ni": 26.8, "Rh": 32.5, "Al": 12.2}}, "structure": {"cell": {"a": 6.826, "b": 4.045, "c": 9.512}, "sites": [["Sc", "2a", 0, 0, 0], ["Sc", "2b", 0.5, 0, 0.1347], ["Ni", "2a", 0, 0, 0.2767], ["Rh", "2b", 0.5, 0, 0.8556], ["Al", "4c", 0.1918, 0, 0.7128], ["Al", "4c", 0.2949, 0, 0.4188]], "relaxed_in": "r²SCAN", "starting_structure": "a calculated one from the Open Quantum Materials Database"}, "ground_state": {"method": "r²SCAN", "program": "our DFT code", "energy_above_hull_meV_per_atom": 27, "magnetic_order": "none"}, "run_times": {"this_property": ["Our DFT code, r²SCAN single point with Bader charges (8 atoms, 800 k-points): 59 s on 4 vCPUs (AMD EPYC)."]}}